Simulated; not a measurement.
{"material": "amorphous Si₆₉Al₃₁ oxynitride with 37% N", "family": "silicate, aluminate and oxynitride glasses", "design": {"Al": 31, "Mg": 0, "Sr": 0, "La": 0, "Y": 0, "Sc": 0, "Ta": 0, "Ti": 0, "nitrogen": 37}, "nominal_atomic_percent": {"Si": 26.98, "Al": 12.12, "O": 38.36, "N": 22.53}, "method": "A learned potential (a NEP fitted to r²SCAN) cooled 16 melts of about 402 atoms from 4001 K at 7 K/ps in LAMMPS. Anions were kept from pairing in the melts, and any percentage of N in the name is of the anions. The densities and neighbours are the potential's, at 300 K, over the 16 that stayed amorphous. The mean coordination counts the anions around a cation, which lie within 2.4 Å of Al and 2.1 Å of Si, or 0.1 Å more for nitrogen. The neighbours are counted in the same way. The rest are means over small cells, which the potential quenched faster. r²SCAN in the DFT code relaxed the atoms without spin, in a cell whose volume the potential had set, and HSE06 was run on the result. A gap lies between a cell's highest filled and lowest empty levels at Γ, so tail and defect states count. The formation energy is from the elements' crystals and O₂ and N₂ molecules, with no correction. The quench is many orders of magnitude faster than any real melt's, and the glass has no hydrogen or pores, so a deposited film may be denser or lighter. This composition may crystallise, unmix or lose nitrogen when it is really melted.", "check_against_measurements": {"summary": "This method's density was compared with 56 measurements on bulk silicate, aluminate and oxynitride glasses, of which 23 were new after the potential's last refit. It was 4% low on average and 11% low at worst, in the only glass with Ta, and a change between two glasses was off by 3.7% (root mean square). Only one glass had Ti, and every one with nitrogen also had Mg, Sr, Sc, Y or La. The number density is the same quantity over the known mean mass, so it has the same errors. No deposited film was compared, and nor was any gap, formation energy or coordination number.", "properties": {"density": {"bar": "met", "least_change_taken_as_resolved": "8%"}, "number density": {"bar": "met", "least_change_taken_as_resolved": "8%"}}}, "density_g_per_cm3": {"mean": 2.742, "standard_error": 0.009}, "atoms_per_nm3": {"mean": 81.971, "standard_error": 0.267}, "mean_coordination": {"mean": 4.076, "standard_error": 0.006}, "formation_energy_ev_per_atom": {"mean": -2.203, "standard_error": 0.01}, "r2scan_gap_ev": {"mean": 3.752, "standard_error": 0.085}, "hse06_gap_ev": {"mean": 4.686, "standard_error": 0.086}, "each_glass_density_g_per_cm3": [2.749, 2.77, 2.703, 2.802, 2.729, 2.69, 2.738, 2.744, 2.761, 2.737, 2.751, 2.696, 2.694, 2.723, 2.799, 2.783], "neighbours": {"Al": {"O": {"number": 2.72, "distance_angstrom": 1.832}, "N": {"number": 1.513, "distance_angstrom": 1.901}}, "Si": {"O": {"number": 2.078, "distance_angstrom": 1.649}, "N": {"number": 1.928, "distance_angstrom": 1.733}}}, "small_cells": {"asked": 6, "relaxed": 6, "with_hse06": 6, "whose_relaxation_ended_early": 0, "with_crystalline_order": 0}, "run_times": ["a learned potential's quench at 7 K/ps in LAMMPS, 4 melts to a run, 4 runs (399 to 404 atoms): 3,600 to 4,144 s each on 4 vCPUs (AMD EPYC).", "a learned potential's quench of 6 small cells in LAMMPS (79 atoms): 227 s on 4 vCPUs (AMD EPYC).", "r²SCAN relaxation, 6 runs (77 to 79 atoms): 15 to 54 s each on 16 vCPUs (AMD EPYC, Intel Xeon).", "r²SCAN single point, 6 runs (77 to 79 atoms): 5 to 14 s each on 16 vCPUs (AMD EPYC, Intel Xeon).", "HSE06 single point, 6 runs (77 to 79 atoms): 11 to 26 s each on 16 vCPUs (AMD EPYC, Intel Xeon)."]}